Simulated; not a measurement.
{"formula": "CuNiRhO4", "space_group": "Imma", "property": "magnetocrystalline anisotropy and orbital moments", "method": {"name": "r²SCAN with spin–orbit coupling, by second variation with a local stand-in for r²SCAN's exchange–correlation kernel in the spins' response", "program": "dft", "known_error": "On 20 ferromagnetic metals in our tests, given their measured structures and orders, it had the measured easy direction for 15 and the anisotropy constant within a factor of two for 10, but another order can reverse its sign."}, "notes": ["The finest k-mesh has 1,960 points, with 90 empty bands and a smearing of 0.1 eV.", "In the calculated order, spins are parallel out to 2.92 Å, and opposed in all of the Cu–Ni pairs at 3.43 Å and in none of the Cu–Cu pairs at 3.47 Å. The real crystal's pattern can be another.", "An element's sites are numbered as they come in the structure.", "The remaining notes are on the crystal's structure and ground state.", "r²SCAN+U can choose the wrong magnetic order, or give one to a crystal that really has none."], "caution": "The crystal's structure or ground state is in some doubt; see the notes after the results.", "values": {"anisotropy_constant_MJ_per_m3": null}, "structure": {"cell": {"a": 5.846, "b": 5.906, "c": 8.58}, "sites": [["Cu", "4e", 0, 0.25, 0.6405], ["Ni", "4c", 0.25, 0.25, 0.25], ["Rh", "4a", 0, 0, 0], ["O", "8h", 0, 0.0161, 0.2312], ["O", "8i", 0.2308, 0.25, 0.0092]], "relaxed_in": "r²SCAN+U (U = 3 eV on Cu and 2.4 eV on Ni)", "starting_structure": "a calculated one from the Alexandria database"}, "ground_state": {"method": "r²SCAN+U", "program": "dft", "energy_above_hull_meV_per_atom": 73, "magnetic_order": "ferrimagnetic"}, "notes_on_the_results": {"notes": ["None of the figures below is given as a value, since it is an oxide or a halide that comes out as a metal, which is often false and then spoils the anisotropy.", "Spin–orbit coupling is added to the collinear state by second variation. In r²SCAN the spin moments within atomic spheres are Cu 0.52, Ni −1.30, Rh 0.37, O1 0.10, O2 0.07 μB. This calculation leaves out the U, so its moments and gap differ from the ground state's. The magnetic atoms are taken to be those of Cu and Ni.", "The easiest direction comes out as b. Spins along a cost 0.0320 meV per magnetic atom more, and along c, the hardest, 0.0588. The barrier between the first two is K = 0.139 MJ/m³, to within about 0.074 from the k-points and their smearing.", "Orbital moments within atomic spheres, in second variation, with the spins along b and then along a, and positive where parallel to the atom's spin: Cu 0.053 and 0.072; Ni 0.062 and 0.067; Rh 0.032 and 0.037; O1 0.003 and 0.000; O2 0.005 and 0.008 μB.", "The remaining notes are on the crystal's structure and ground state.", "The crystal comes out as a metal with its U, which suits insulators: a U favours moments, and an order of charges or orbitals that would open a gap can be missed.", "The ground state leaves out spin–orbit coupling, which is strong on Rh, and can change or remove the moments, and with them the order and any gap."]}, "run_times": {"this_property": ["r²SCAN single point with force-theorem magnetic anisotropy, 2 runs (14 atoms, 245 k-points, spin-polarised): 43 s and 1.7 min (1,960-point k-mesh for the non-self-consistent bands) on 16 vCPUs (AMD EPYC).", "pymatgen, Ewald sums of magnetic dipoles: 2 s on 4 vCPUs (AMD EPYC).", "Together these used 39 vCPU-minutes."]}}